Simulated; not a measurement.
{"formula": "TaS3", "space_group": "P2_1/m", "property": "Bader charges", "method": {"name": "r²SCAN+rVV10, with Bader's analysis of the density", "program": "our DFT code", "known_error": "In our tests on over 100 crystals, our DFT code's and VASP's mean charges of an element differed by 0.01 e in the median, and by about 0.3 e at most, in perchlorates, where our DFT code's match a calculation with all the electrons."}, "notes": ["Sites are numbered by element in the order of the structure's list, and are given only where an element's atoms differ by 0.05 e or more.", "A Bader charge is not an oxidation state: in a salt it's usually smaller, and in an alloy it also counts how the atoms share the space.", "Our own script averages the atoms' charges, and gives any maximum of the density on a bond between two like atoms of a non-metal or metalloid to those atoms.", "Electrons between the atoms, as in an electride, count as an atom's unless the density has a maximum there.", "The values leave out spin–orbit coupling.", "The remaining notes are on the crystal's structure and ground state.", "A crystal with this formula and space group has been made, but this one began from another, predicted structure, and needn't have the same arrangement of atoms."], "values": {"mean_charges_e": {"Ta": 2.08, "S": -0.69}, "charges_of_unlike_sites_e": {"S1": -0.56, "S2": -0.56, "S3": -0.96}, "mean_basin_volumes_Å3": {"Ta": 11.5, "S": 20.2}}, "structure": {"cell": {"a": 4.934, "b": 3.342, "c": 8.842, "beta": 97.86}, "sites": [["Ta", "2e", 0.2087, 0.25, 0.3314], ["S", "2e", 0.0757, 0.25, 0.8271], ["S", "2e", 0.585, 0.25, 0.8277], ["S", "2e", 0.7387, 0.25, 0.4538]], "relaxed_in": "r²SCAN+rVV10", "starting_structure": "a calculated one from the Alexandria database"}, "ground_state": {"method": "r²SCAN+rVV10", "program": "our DFT code", "energy_above_hull_meV_per_atom": 46, "magnetic_order": "none"}, "notes_on_the_results": {"notes": ["The remaining notes are on the crystal's structure and ground state.", "The crystal lies 46 meV per atom above another structure of this formula, a measured one (COD 4514335) in space group P2_1/m too but with its atoms arranged differently."]}, "run_times": {"this_property": ["Our DFT code, r²SCAN+rVV10 single point with Bader charges (8 atoms, 648 k-points): 11 s on 16 vCPUs (AMD EPYC)."]}}